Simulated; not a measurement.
{"formula": "Ca2In4Sn3", "space_group": "C2/m", "property": "Mössbauer parameters", "of": {"nucleus": "119Sn"}, "method": {"name": "r²SCAN", "program": "dft", "known_error": "In our tests its isomer shifts missed 27 measured ones by 0.12 mm/s on average, and its splittings were typically a quarter off, and too large for tin(II)."}, "notes": ["The parameters are for atoms at rest. Velocities are for the γ ray of 23.87 keV. The splitting has the sign of eQVzz, for the excited level's tabulated quadrupole moment Q of −132 mb (Stone, IAEA, INDC(NDS)-0833, 2021). A site's number counts its element's sites in the structure's order.", "The isomer shift is against CaSnO₃ or SnO₂, from the density at the nucleus by a straight line that is fitted to the measured shifts of 27 sites. How well it ranks similar crystals hasn't been tested.", "Spin–orbit coupling is left out, which can move the gradients at and beside In and Sn. In our tests it moved some heavy elements' by next to nothing, and Bi's in Bi₂Se₃ by over half.", "Where the asymmetry is near 1, the signs and Vzz's axis say little.", "The remaining notes are on the crystal's structure and ground state.", "r²SCAN puts grey tin, the reference for Sn, about 0.1 eV per atom too far below white tin, the metal (against the real difference in Mehl et al., arXiv:2010.07168). So a metal's formation energy can be about 0.1 eV too high for each Sn atom, as our fit to measured intermetallics also finds, with a wide scatter. That changes its energy above the hull only where elemental Sn is a competing phase."], "structure": {"cell": {"a": 11.234, "b": 4.311, "c": 10.953, "beta": 113.96}, "sites": [["Ca", "4i", 0.3305, 0, 0.7763], ["In", "4i", 0.0089, 0, 0.6706], ["In", "4i", 0.3373, 0, 0.0993], ["Sn", "2a", 0, 0, 0], ["Sn", "4i", 0.3353, 0, 0.4632]], "relaxed_in": "r²SCAN", "starting_structure": "a calculated one from the Alexandria database"}, "values": {"sites": {"Sn1": {"isomer_shift_mm_per_s": 2.47, "quadrupole_splitting_mm_per_s": -1.86, "Vzz_1e21_V_per_m2": 22.1, "asymmetry": 0.33, "Vzz_axis": "at 85° to its shortest bond (to Ca)"}, "Sn2": {"isomer_shift_mm_per_s": 2.54, "quadrupole_splitting_mm_per_s": -1.23, "Vzz_1e21_V_per_m2": 13.4, "asymmetry": 0.81, "Vzz_axis": "along a"}}, "mean_isomer_shift_mm_per_s": 2.52}, "ground_state": {"method": "r²SCAN", "program": "dft", "energy_above_hull_meV_per_atom": 109, "magnetic_order": "none"}, "notes_on_the_results": {"notes": ["By Löwdin's projections, Sn1's valence shell holds 1.50 s and 2.65 p electrons, of which the p orbital along the axis of Vzz holds 0.68 electrons, and the two across it 0.99 each on average; Sn2's valence shell holds 1.53 s and 2.55 p electrons, of which the p orbital along the axis of Vzz holds 0.73 electrons, and the two across it 0.91 each on average. These counts move charge from anions to cations, so they compare only between sites with like neighbours, and to about 0.03 electron. In our tests such counts followed large changes of a gradient, but not always those of about 10%. In a few test crystals an s electron was worth about +3.6 mm/s of shift, and a p electron −0.4."]}, "run_times": {"this_property": ["r²SCAN single point with electric field gradients, 2 runs (9 atoms): 21 s (864 k-points) and 34 s (1,680 k-points) on 16 vCPUs (AMD EPYC).", "r²SCAN single point (9 atoms, 400 k-points): 15 s on 16 vCPUs (AMD EPYC).", "Together these used 19 vCPU-minutes."]}}